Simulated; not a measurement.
{"formula": "MgF2", "space_group": "P4_2/mnm", "property": "Bader charges", "method": {"name": "r²SCAN, with Bader's analysis of the density", "program": "our DFT code", "known_error": "In our tests on over 100 crystals, our DFT code's and VASP's mean charges of an element differed by 0.01 e in the median, and by about 0.3 e at most, in perchlorates, where our DFT code's match a calculation with all the electrons."}, "notes": ["A Bader charge is not an oxidation state: in a salt it's usually smaller, and in an alloy it also counts how the atoms share the space.", "Our own script averages the atoms' charges, and gives any maximum of the density on a bond between two like atoms of a non-metal or metalloid to those atoms.", "The remaining notes are on the crystal's structure and ground state.", "The gap of a halide in r²SCAN is typically 25 to 35% too narrow, by our tests."], "values": {"mean_charges_e": {"Mg": 1.8, "F": -0.9}, "mean_basin_volumes_Å3": {"Mg": 4.5, "F": 14.0}}, "structure": {"cell": {"a": 4.622, "c": 3.047}, "sites": [["Mg", "2a", 0, 0, 0], ["F", "4f", 0.3029, 0.3029, 0]], "relaxed_in": "r²SCAN", "starting_structure": "a measured one from the Crystallography Open Database"}, "ground_state": {"method": "r²SCAN", "program": "our DFT code", "energy_above_hull_meV_per_atom": 0, "magnetic_order": "none"}, "run_times": {"this_property": ["Our DFT code, r²SCAN single point with Bader charges (6 atoms, 588 k-points): 6 s on 4 vCPUs (Intel Xeon)."]}}